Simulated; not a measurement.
{"formula": "ZrVF6", "space_group": "Fm-3m", "property": "magnetocrystalline anisotropy and orbital moments", "method": {"name": "r²SCAN with spin–orbit coupling, in the projected form, by second variation", "program": "dft", "known_error": "On insulators with first-row d³ or high-spin d⁵ ions in our tests, it missed the measured anisotropy by up to 0.35 meV per magnetic atom. On eight of those in the DFT code, second variation missed by up to 0.13 meV, which was half of that crystal's measured value, and gave the wrong sign for one with a tiny anisotropy. r²SCAN has no unique form for spins that can tilt. On 60 random magnets with small cells, in the DFT code but with older PAW data and coarser k-meshes, the spin–orbit part in its multicollinear form, which we trust less, differed from the projected form's by a median of 21%, and had the other sign for 6. In the projected form, second variation came within 10% of self-consistent runs for 56 of the 58 of those that had both."}, "notes": ["These values belong to the calculated collinear order, which may well not be the real one, and another order would have others.", "Spin–orbit coupling is added to the collinear state by second variation. In r²SCAN the spin moments within atomic spheres are V ±2.24 μB. This calculation leaves out the U, so its moments and gap differ from the ground state's. Without spin–orbit coupling, and on a rough k-mesh, the gap is about 1.9 eV.", "The anisotropy is for 0 K, and includes the dipolar energy. We haven't tested the orbital moments against measurements.", "The remaining notes are on the crystal's structure and ground state.", "In our tests on five chlorides and bromides, the gap in r²SCAN with a U was up to 1.5 eV too narrow. We have tested no fluoride, whose gap may be several eV too narrow.", "r²SCAN+U can choose the wrong magnetic order, or give one to a crystal that really has none."], "caution": "Some of these results are doubtful; see the notes after them.", "values": {"anisotropy_constant_MJ_per_m3": -0.014, "anisotropy_energy_meV_per_magnetic_atom": -0.012, "easy_plane_at_right_angles_to": "c", "direction_is_clear_of_the_known_error": false, "orbital_moments_μB": {"spins along c": {"Zr": -0.002, "V": -0.029}, "spins along a": {"Zr": 0.0, "V": -0.029}}}, "structure": {"cell": {"a": 8.161}, "sites": [["Zr", "4a", 0, 0, 0], ["V", "4b", 0.5, 0.5, 0.5], ["F", "24e", 0.2468, 0, 0]], "relaxed_in": "r²SCAN+U (U = 1 eV on V)", "starting_structure": "a measured one from the Crystallography Open Database"}, "ground_state": {"method": "r²SCAN+U", "program": "dft", "energy_above_hull_meV_per_atom": 2, "magnetic_order": "antiferromagnetic"}, "notes_on_the_results": {"notes": ["In the calculated order, spins are opposed in 2/3 of the V–V pairs at 5.77 Å and in none at 8.16 Å. The real crystal's pattern can be another.", "The spins come out lying in the plane at right angles to c. Along c they cost 0.0120 meV per magnetic atom more, so K = −0.0141 MJ/m³. K is less than semilocal functionals usually miss by in an insulator, so which direction is easier isn't settled. The order has less symmetry than the crystal, and this is for the domain whose spins are reversed by the shortest step along [011] and kept by that along [110].", "In meV per magnetic atom, the energy along a less that along c is made of −0.0003 from spin–orbit coupling in second variation and −0.0117 from the dipolar fields between the atoms (without a sample's shape). Half the change in each element's spin–orbit energy is Zr −0.0003, V +0.0001, F +0.0000. That splits what two elements cause together equally between them, and would add up to the first part if second order were exact.", "Orbital moments are means over a site's atoms, projected on orthogonalised (Löwdin) atomic orbitals, in second variation, and positive where parallel to the atom's spin.", "The dipolar part is summed over the spin density of the run without spin–orbit coupling. It leaves out each atom's field on itself, taking an atom to be all the points that lie nearest to it.", "In its projected form, r²SCAN sees the spin density only along the direction that is being tested, so a tilt of the spins away from that direction has no exchange field.", "The finest k-mesh has 256 points, with a smearing of 0.05 eV. The directions are compared by their free energies at that smearing. The PAW data and the cutoff, of 627 eV, are the defaults of the DFT code."]}, "run_times": {"this_property": ["r²SCAN single point (16 atoms, 32 k-points, spin-polarised): 28 s on 4 vCPUs (Intel Xeon).", "NumPy and SciPy, dipolar sum over the spin density: 23 s on 4 vCPUs (Intel Xeon).", "r²SCAN single point with force-theorem magnetic anisotropy, continued from the converged state, 2 runs (16 atoms, 32 k-points, spin-polarised): 1.8 min and 4.0 min (256-point k-mesh for the non-self-consistent bands) on 4 vCPUs (Intel Xeon).", "Together these used 27 vCPU-minutes."]}}